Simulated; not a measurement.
{"formula": "CuNiTe4", "space_group": "C2/m", "property": "electric field gradients and quadrupole couplings", "method": {"name": "r²SCAN", "program": "our DFT code", "known_error": "In our tests on 74 crystals, 83 quadrupole couplings of various elements lay typically 10% from the measured ones, and within 25% four times in five, though small ones can be far off."}, "notes": ["The gradients are for atoms at rest. Vzz is the tensor's principal value of largest size. A coupling is the size of eQVzz/h, for the isotope's tabulated quadrupole moment Q (Stone, IAEA, INDC(NDS)-0833, 2021). A site's number counts its element's sites in the structure's order.", "Spin–orbit coupling is left out, which can move the gradients at and beside Te. In our tests it moved some heavy elements' by next to nothing, and Bi's in Bi₂Se₃ by over half.", "The gradient at Ni is less sure than the known error says. In our repeats of gradients over 0.3 × 10²¹ V/m² that passed our other checks, our DFT code's and VASP's sizes differed by over a quarter at 17 of 48 sites of Ni and 12 of 44 of Ir, against 4% of all others."], "caution": "Some of these results are doubtful; see the notes after them.", "structure": {"cell": {"a": 12.374, "b": 3.94, "c": 6.868, "beta": 121.95}, "sites": [["Cu", "2a", 0, 0, 0], ["Ni", "2d", 0, 0.5, 0.5], ["Te", "4i", 0.1188, 0, 0.441], ["Te", "4i", 0.362, 0, 0.0587]], "relaxed_in": "r²SCAN", "starting_structure": "a calculated one from the Alexandria database"}, "values": {"sites": {"Cu": {"Vzz_1e21_V_per_m2": -1.87, "asymmetry": 0.2, "Vzz_axis": "towards a neighbouring Te", "isotope": "63Cu", "quadrupole_coupling_size_MHz": 9.95, "highest_NQR_line_MHz": 5.01}, "Ni": {"Vzz_1e21_V_per_m2": -0.51, "asymmetry": 0.02, "isotope": "61Ni", "quadrupole_coupling_size_MHz": 2.02, "highest_NQR_line_MHz": 1.01}, "Te1": {"Vzz_1e21_V_per_m2": -12.0, "asymmetry": 0.89}, "Te2": {"Vzz_1e21_V_per_m2": 22.0, "asymmetry": 0.98}}}, "ground_state": {"method": "r²SCAN", "program": "our DFT code", "energy_above_hull_meV_per_atom": 38, "magnetic_order": "none"}, "notes_on_the_results": {"notes": ["By Löwdin's projections, Cu's d orbitals hold 9.69 electrons, and dxy + dx²−y² − (dxz + dyz)/2 − dz² is +0.07, with z along the axis of Vzz. These counts move charge from anions to cations, so they compare only between sites with like neighbours, and to about 0.03 electron. A positive imbalance makes Vzz more positive, but uneven p orbitals, which aren't counted, often outweigh it.", "At Ni, Te1 and Te2, a coarser mesh of k-points may change the gradient by up to a quarter, or by 0.04 × 10²¹ V/m² where it is small.", "Where the asymmetry is near 1, Vzz's sign and axis say little."]}, "run_times": {"this_property": ["Our DFT code, r²SCAN single point with electric field gradients, 2 runs (6 atoms): 18 s (1,296 k-points) and 30 s (2,904 k-points) on 16 vCPUs (AMD EPYC).", "Our DFT code, r²SCAN single point (6 atoms, 675 k-points): 47 s on 4 vCPUs (AMD EPYC).", "Together these used 16 vCPU-minutes."]}}